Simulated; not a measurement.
{"formula": "Na2HfSnTe4", "space_group": "P2/m", "property": "band gap", "method": {"name": "HSE06, without phonons or spin–orbit coupling, but for the values that name the coupling", "program": "dft", "known_error": "In our tests on 27 semiconductors to which it gave under 1 eV, HSE06 missed the measured gap by 0.2 eV on average."}, "notes": ["The change that spin–orbit coupling makes to the gap is from HSE06 made self-consistent with it.", "In our tests on 16 gaps under 4 eV, HSE06 with the coupling was 0.2 eV narrower than measured on average, and it can be 1 eV narrower in an ionic crystal.", "Coordinates of k are in the reciprocal axes of the conventional cell."], "caution": "Some of these results are doubtful; see the notes after them.", "values": {"band_gap_eV": 0.26, "gap_type": "indirect", "valence_top_at": "zone-boundary point k = (0.5, 0, 0)", "conduction_bottom_at": "zone-boundary point k = (0.5, 0, −0.5)", "least_direct_gap_eV": 0.41, "least_direct_gap_at": "zone-boundary point k = (0.5, 0, −0.5)", "band_gap_with_spin_orbit_eV": 0.21, "least_direct_gap_with_spin_orbit_eV": 0.37}, "structure": {"cell": {"a": 7.658, "b": 4.279, "c": 7.691, "beta": 107.84}, "sites": [["Na", "1a", 0, 0, 0], ["Na", "1e", 0.5, 0.5, 0], ["Hf", "1f", 0, 0.5, 0.5], ["Sn", "1g", 0.5, 0, 0.5], ["Te", "2m", 0.2252, 0, 0.7213], ["Te", "2n", 0.2351, 0.5, 0.2702]], "relaxed_in": "r²SCAN+rVV10", "starting_structure": "a calculated one from the Alexandria database"}, "ground_state": {"method": "r²SCAN+rVV10", "program": "dft", "energy_above_hull_meV_per_atom": 19, "band_gap_eV": 0.0, "band_gap_with_spin_orbit_eV": 0.0, "magnetic_order": "none"}, "notes_on_the_results": {"notes": ["In so narrow a gap the coupling may have inverted the bands, which this calculation doesn't check.", "The remaining notes are on the crystal's structure and ground state.", "The ground state's bands, in r²SCAN+rVV10, touch or overlap only slightly, and that functional can close a real gap."]}, "run_times": {"this_property": ["HSE06 single point with band energies, 6 runs (8 atoms): from 14 s (72 k-points, bands at 2 k-points) to 44 s (30 k-points, bands at 3 k-points) on 16 vCPUs, summing to 2.7 min.", "HSE06+SOC single point with band energies, 4 runs (8 atoms, 45 k-points): from 1.7 min (bands at 1 k-point) to 3.4 min (bands at 2 k-points) on 32 vCPUs (Intel Xeon), summing to 10 min.", "Together these used 6.0 vCPU-hours."]}}